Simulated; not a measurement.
{"series": "A film of wurtzite Al₀.₆₇Sc₀.₃₃N (0001), 8 cation planes thick, at the polar bulk's lattice, between two like electrodes, with Pt in place of the metal of the electrode's first plane at the top face", "what_changes": "both electrodes", "about": "These values are gathered from the members' own records, and the series may have further members that aren't given here. A pair of members is compared in the methods that have both. The methods disagree on it if two put it in opposite orders, each by more than any stated margin, and it's otherwise too close to tell if one is within that margin. Signs are counted likewise. A percentage is null where the mean size is within the margin. Agreement between methods doesn't show that they're right.", "quantities": [{"quantity": "the electron barrier at the top electrode, with the polarisation pointing towards it, with HSE06's band edges, in eV", "methods_and_checks": ["Each is a shorted, periodic stack at 0 K, relaxed in r²SCAN+rVV10 in VASP from one domain, with interfaces that the learned potential PET-MAD proposed. The other methods are single points on that structure. The electrodes are strained onto the film, by amounts and in cells that can differ between members. An alloy is one ordered arrangement. A stack with an electrode of pure Fe, Co or Ni has collinear spin, and any other has no spin, even if it's magnetic. A barrier is the distance from the Fermi level to the film's band edge, extrapolated to its outermost cations along the straight line of the electrostatic potential at its middle's atoms, whose slope is the field. In a polar (001) fluorite that line is fitted with a tail from each face, which falls to 31% a plane, so its field is the one that the middle would have without the faces' distortions. The values with HSE06's edges are r²SCAN+rVV10's, moved by HSE06's shift of the edge in the film's bulk, so for one bulk their changes are r²SCAN+rVV10's own. These ideal interfaces miss our marks against measured ones, which are rough, oxidised and full of defects. Our 52 barriers with HSE06's edges are a mean of 0.6 eV (28%) off, counting three that we couldn't calculate as wholly wrong, and their changes between electrodes 0.47 eV (94%), with 71% of signs right. In GaN the Fermi level always came out too near the valence band, by up to 1.2 eV. In our own tests, HSE06 in the whole stack differed from its edges alone by a mean of 0.15 eV, and by up to 0.7 (25%). An electrode twice as thick moved two stacks' barriers by up to 0.07 eV (3%), and Quantum ESPRESSO matched VASP's PBEsol barriers to a mean of 0.01 eV (under 1%). Faces of nearly the same energy can have very different barriers, and the search can miss a lower one. Between HfO₂, Hf₀.₅Zr₀.₅O₂ and ZrO₂ on one electrode, beyond the usual shift between those films, 30% of the barriers differed by over 0.25 eV (14% of their mean), and the worst by 2.5 eV, which can reverse the change on switching. So such a difference may come from the face that was found, and not from the film or electrode."], "members": [{"member": "Mo(110)", "note": "Its cell has 83 Å², with an electrode strained by up to 4%. It has doubts on a distorted electrode.", "HSE06's edges on r²SCAN+rVV10's line-up": 1.95}, {"member": "Ti-ended TiN(111)", "note": "Its cell has 28 Å², with an electrode strained by up to 6%. It has doubts on a distorted electrode.", "HSE06's edges on r²SCAN+rVV10's line-up": 2.67}]}, {"quantity": "the electron barrier at the top electrode, with the polarisation pointing towards it, in eV", "methods_and_checks": ["Each is a shorted, periodic stack at 0 K, relaxed in r²SCAN+rVV10 in VASP from one domain, with interfaces that the learned potential PET-MAD proposed. The other methods are single points on that structure. The electrodes are strained onto the film, by amounts and in cells that can differ between members. An alloy is one ordered arrangement. A stack with an electrode of pure Fe, Co or Ni has collinear spin, and any other has no spin, even if it's magnetic. A barrier is the distance from the Fermi level to the film's band edge, extrapolated to its outermost cations along the straight line of the electrostatic potential at its middle's atoms, whose slope is the field. In a polar (001) fluorite that line is fitted with a tail from each face, which falls to 31% a plane, so its field is the one that the middle would have without the faces' distortions. These ideal interfaces miss our marks against measured ones, which are rough, oxidised and full of defects. Our 52 barriers with HSE06's edges are a mean of 0.6 eV (28%) off, counting three that we couldn't calculate as wholly wrong, and their changes between electrodes 0.47 eV (94%), with 71% of signs right. In GaN the Fermi level always came out too near the valence band, by up to 1.2 eV. In our own tests, HSE06 in the whole stack differed from its edges alone by a mean of 0.15 eV, and by up to 0.7 (25%). An electrode twice as thick moved two stacks' barriers by up to 0.07 eV (3%), and Quantum ESPRESSO matched VASP's PBEsol barriers to a mean of 0.01 eV (under 1%). Faces of nearly the same energy can have very different barriers, and the search can miss a lower one. Between HfO₂, Hf₀.₅Zr₀.₅O₂ and ZrO₂ on one electrode, beyond the usual shift between those films, 30% of the barriers differed by over 0.25 eV (14% of their mean), and the worst by 2.5 eV, which can reverse the change on switching. So such a difference may come from the face that was found, and not from the film or electrode."], "members": [{"member": "Mo(110)", "note": "Its cell has 83 Å², with an electrode strained by up to 4%. It has doubts on a distorted electrode.", "r²SCAN+rVV10": 1.61, "PBEsol": 1.35, "LDA": 1.29, "RPBE": 1.44, "TASK": 2.0}, {"member": "Ti-ended TiN(111)", "note": "Its cell has 28 Å², with an electrode strained by up to 6%. It has doubts on a distorted electrode.", "r²SCAN+rVV10": 2.33, "PBEsol": 1.99, "LDA": 1.94, "RPBE": 2.09, "TASK": 2.79}], "agreement": {"margin": 0.05, "all methods": {"on_each_member's_sign": {"agree": 2, "disagree": 0}, "on_each_pair's_order": {"agree": 1, "disagree": 0}}, "PBEsol against r²SCAN+rVV10": {"on_each_member's_sign": {"agree": 2, "disagree": 0}, "on_each_pair's_order": {"agree": 1, "disagree": 0}, "mean_difference": -0.3, "mean_absolute_difference_as_percent_of_the_mean_size": 15.2, "mean_absolute_difference_in_changes_between_members_as_percent_of_their_mean_size": 11.1}, "LDA against r²SCAN+rVV10": {"on_each_member's_sign": {"agree": 2, "disagree": 0}, "on_each_pair's_order": {"agree": 1, "disagree": 0}, "mean_difference": -0.355, "mean_absolute_difference_as_percent_of_the_mean_size": 18.0, "mean_absolute_difference_in_changes_between_members_as_percent_of_their_mean_size": 9.7}, "RPBE against r²SCAN+rVV10": {"on_each_member's_sign": {"agree": 2, "disagree": 0}, "on_each_pair's_order": {"agree": 1, "disagree": 0}, "mean_difference": -0.205, "mean_absolute_difference_as_percent_of_the_mean_size": 10.4, "mean_absolute_difference_in_changes_between_members_as_percent_of_their_mean_size": 9.7}, "TASK against r²SCAN+rVV10": {"on_each_member's_sign": {"agree": 2, "disagree": 0}, "on_each_pair's_order": {"agree": 1, "disagree": 0}, "mean_difference": 0.425, "mean_absolute_difference_as_percent_of_the_mean_size": 21.6, "mean_absolute_difference_in_changes_between_members_as_percent_of_their_mean_size": 9.7}}}, {"quantity": "the electron barrier at the top electrode, with the polarisation pointing away from it, with HSE06's band edges, in eV", "methods_and_checks": ["Each is a shorted, periodic stack at 0 K, relaxed in r²SCAN+rVV10 in VASP from one domain, with interfaces that the learned potential PET-MAD proposed. The other methods are single points on that structure. The electrodes are strained onto the film, by amounts and in cells that can differ between members. An alloy is one ordered arrangement. A stack with an electrode of pure Fe, Co or Ni has collinear spin, and any other has no spin, even if it's magnetic. A barrier is the distance from the Fermi level to the film's band edge, extrapolated to its outermost cations along the straight line of the electrostatic potential at its middle's atoms, whose slope is the field. In a polar (001) fluorite that line is fitted with a tail from each face, which falls to 31% a plane, so its field is the one that the middle would have without the faces' distortions. The values with HSE06's edges are r²SCAN+rVV10's, moved by HSE06's shift of the edge in the film's bulk, so for one bulk their changes are r²SCAN+rVV10's own. These ideal interfaces miss our marks against measured ones, which are rough, oxidised and full of defects. Our 52 barriers with HSE06's edges are a mean of 0.6 eV (28%) off, counting three that we couldn't calculate as wholly wrong, and their changes between electrodes 0.47 eV (94%), with 71% of signs right. In GaN the Fermi level always came out too near the valence band, by up to 1.2 eV. In our own tests, HSE06 in the whole stack differed from its edges alone by a mean of 0.15 eV, and by up to 0.7 (25%). An electrode twice as thick moved two stacks' barriers by up to 0.07 eV (3%), and Quantum ESPRESSO matched VASP's PBEsol barriers to a mean of 0.01 eV (under 1%). Faces of nearly the same energy can have very different barriers, and the search can miss a lower one. Between HfO₂, Hf₀.₅Zr₀.₅O₂ and ZrO₂ on one electrode, beyond the usual shift between those films, 30% of the barriers differed by over 0.25 eV (14% of their mean), and the worst by 2.5 eV, which can reverse the change on switching. So such a difference may come from the face that was found, and not from the film or electrode."], "members": [{"member": "Mo(110)", "note": "Its cell has 83 Å², with an electrode strained by up to 4%. It has doubts on a distorted electrode.", "HSE06's edges on r²SCAN+rVV10's line-up": 2.23}, {"member": "Ti-ended TiN(111)", "note": "Its cell has 28 Å², with an electrode strained by up to 6%. It has doubts on a distorted electrode.", "HSE06's edges on r²SCAN+rVV10's line-up": 2.03}]}, {"quantity": "the electron barrier at the top electrode, with the polarisation pointing away from it, in eV", "methods_and_checks": ["Each is a shorted, periodic stack at 0 K, relaxed in r²SCAN+rVV10 in VASP from one domain, with interfaces that the learned potential PET-MAD proposed. The other methods are single points on that structure. The electrodes are strained onto the film, by amounts and in cells that can differ between members. An alloy is one ordered arrangement. A stack with an electrode of pure Fe, Co or Ni has collinear spin, and any other has no spin, even if it's magnetic. A barrier is the distance from the Fermi level to the film's band edge, extrapolated to its outermost cations along the straight line of the electrostatic potential at its middle's atoms, whose slope is the field. In a polar (001) fluorite that line is fitted with a tail from each face, which falls to 31% a plane, so its field is the one that the middle would have without the faces' distortions. These ideal interfaces miss our marks against measured ones, which are rough, oxidised and full of defects. Our 52 barriers with HSE06's edges are a mean of 0.6 eV (28%) off, counting three that we couldn't calculate as wholly wrong, and their changes between electrodes 0.47 eV (94%), with 71% of signs right. In GaN the Fermi level always came out too near the valence band, by up to 1.2 eV. In our own tests, HSE06 in the whole stack differed from its edges alone by a mean of 0.15 eV, and by up to 0.7 (25%). An electrode twice as thick moved two stacks' barriers by up to 0.07 eV (3%), and Quantum ESPRESSO matched VASP's PBEsol barriers to a mean of 0.01 eV (under 1%). Faces of nearly the same energy can have very different barriers, and the search can miss a lower one. Between HfO₂, Hf₀.₅Zr₀.₅O₂ and ZrO₂ on one electrode, beyond the usual shift between those films, 30% of the barriers differed by over 0.25 eV (14% of their mean), and the worst by 2.5 eV, which can reverse the change on switching. So such a difference may come from the face that was found, and not from the film or electrode."], "members": [{"member": "Mo(110)", "note": "Its cell has 83 Å², with an electrode strained by up to 4%. It has doubts on a distorted electrode.", "r²SCAN+rVV10": 1.89, "PBEsol": 1.55, "LDA": 1.51, "RPBE": 1.66, "TASK": 2.4}, {"member": "Ti-ended TiN(111)", "note": "Its cell has 28 Å², with an electrode strained by up to 6%. It has doubts on a distorted electrode.", "r²SCAN+rVV10": 1.7, "PBEsol": 1.41, "LDA": 1.38, "RPBE": 1.5, "TASK": 2.13}], "agreement": {"margin": 0.05, "all methods": {"on_each_member's_sign": {"agree": 2, "disagree": 0}, "on_each_pair's_order": {"agree": 1, "disagree": 0}}, "PBEsol against r²SCAN+rVV10": {"on_each_member's_sign": {"agree": 2, "disagree": 0}, "on_each_pair's_order": {"agree": 1, "disagree": 0}, "mean_difference": -0.315, "mean_absolute_difference_as_percent_of_the_mean_size": 17.5, "mean_absolute_difference_in_changes_between_members_as_percent_of_their_mean_size": 26.3}, "LDA against r²SCAN+rVV10": {"on_each_member's_sign": {"agree": 2, "disagree": 0}, "on_each_pair's_order": {"agree": 1, "disagree": 0}, "mean_difference": -0.35, "mean_absolute_difference_as_percent_of_the_mean_size": 19.5, "mean_absolute_difference_in_changes_between_members_as_percent_of_their_mean_size": 31.6}, "RPBE against r²SCAN+rVV10": {"on_each_member's_sign": {"agree": 2, "disagree": 0}, "on_each_pair's_order": {"agree": 1, "disagree": 0}, "mean_difference": -0.215, "mean_absolute_difference_as_percent_of_the_mean_size": 12.0, "mean_absolute_difference_in_changes_between_members_as_percent_of_their_mean_size": 15.8}, "TASK against r²SCAN+rVV10": {"on_each_member's_sign": {"agree": 2, "disagree": 0}, "on_each_pair's_order": {"agree": 1, "disagree": 0}, "mean_difference": 0.47, "mean_absolute_difference_as_percent_of_the_mean_size": 26.2, "mean_absolute_difference_in_changes_between_members_as_percent_of_their_mean_size": 42.1}}}, {"quantity": "the upward polarisation in the film's middle, as a share of the bulk's at the same strain, after relaxing from the upward state", "methods_and_checks": ["Each is a shorted, periodic stack at 0 K, relaxed in r²SCAN+rVV10 in VASP from one domain, with interfaces that the learned potential PET-MAD proposed. The other methods are single points on that structure. The electrodes are strained onto the film, by amounts and in cells that can differ between members. An alloy is one ordered arrangement. A stack with an electrode of pure Fe, Co or Ni has collinear spin, and any other has no spin, even if it's magnetic. The barriers' changes on switching also miss our mark. Eight are a mean of 0.7 eV (130%) from measured ones, which is worse than guessing no change. SrRuO₃'s screening length on BaTiO₃ is 2.1 and 3.4 times two measured ones. An electrode twice as thick moved two stacks' changes by 0.05 eV (14 and 10%). Faces of nearly the same energy can have very different barriers, and the search can miss a lower one. Between HfO₂, Hf₀.₅Zr₀.₅O₂ and ZrO₂ on one electrode, beyond the usual shift between those films, 30% of the barriers differed by over 0.25 eV (14% of their mean), and the worst by 2.5 eV, which can reverse the change on switching. So such a difference may come from the face that was found, and not from the film or electrode."], "members": [{"member": "Mo(110)", "note": "Its cell has 83 Å², with an electrode strained by up to 4%. It has doubts on a distorted electrode.", "r²SCAN+rVV10": 1.03}, {"member": "Ti-ended TiN(111)", "note": "Its cell has 28 Å², with an electrode strained by up to 6%. It has doubts on a distorted electrode.", "r²SCAN+rVV10": 1.08}]}, {"quantity": "the downward polarisation in the film's middle, as a share of the bulk's at the same strain, after relaxing from the downward state", "methods_and_checks": ["Each is a shorted, periodic stack at 0 K, relaxed in r²SCAN+rVV10 in VASP from one domain, with interfaces that the learned potential PET-MAD proposed. The other methods are single points on that structure. The electrodes are strained onto the film, by amounts and in cells that can differ between members. An alloy is one ordered arrangement. A stack with an electrode of pure Fe, Co or Ni has collinear spin, and any other has no spin, even if it's magnetic. The barriers' changes on switching also miss our mark. Eight are a mean of 0.7 eV (130%) from measured ones, which is worse than guessing no change. SrRuO₃'s screening length on BaTiO₃ is 2.1 and 3.4 times two measured ones. An electrode twice as thick moved two stacks' changes by 0.05 eV (14 and 10%). Faces of nearly the same energy can have very different barriers, and the search can miss a lower one. Between HfO₂, Hf₀.₅Zr₀.₅O₂ and ZrO₂ on one electrode, beyond the usual shift between those films, 30% of the barriers differed by over 0.25 eV (14% of their mean), and the worst by 2.5 eV, which can reverse the change on switching. So such a difference may come from the face that was found, and not from the film or electrode."], "members": [{"member": "Mo(110)", "note": "Its cell has 83 Å², with an electrode strained by up to 4%. It has doubts on a distorted electrode.", "r²SCAN+rVV10": 0.97}, {"member": "Ti-ended TiN(111)", "note": "Its cell has 28 Å², with an electrode strained by up to 6%. It has doubts on a distorted electrode.", "r²SCAN+rVV10": 1.01}]}, {"quantity": "the top electrode's electron barrier with the polarisation pointing away from it, less that with it pointing towards it, in eV", "methods_and_checks": ["Each is a shorted, periodic stack at 0 K, relaxed in r²SCAN+rVV10 in VASP from one domain, with interfaces that the learned potential PET-MAD proposed. The other methods are single points on that structure. The electrodes are strained onto the film, by amounts and in cells that can differ between members. An alloy is one ordered arrangement. A stack with an electrode of pure Fe, Co or Ni has collinear spin, and any other has no spin, even if it's magnetic. A barrier is the distance from the Fermi level to the film's band edge, extrapolated to its outermost cations along the straight line of the electrostatic potential at its middle's atoms, whose slope is the field. In a polar (001) fluorite that line is fitted with a tail from each face, which falls to 31% a plane, so its field is the one that the middle would have without the faces' distortions. A cubic electrode on a perovskite starts from one registry in both polarities, and otherwise each polarity has its own lowest interfaces. A change in their bonding can outweigh the imperfect screening, and reverse the sign. The barriers' changes on switching also miss our mark. Eight are a mean of 0.7 eV (130%) from measured ones, which is worse than guessing no change. SrRuO₃'s screening length on BaTiO₃ is 2.1 and 3.4 times two measured ones. An electrode twice as thick moved two stacks' changes by 0.05 eV (14 and 10%). Faces of nearly the same energy can have very different barriers, and the search can miss a lower one. Between HfO₂, Hf₀.₅Zr₀.₅O₂ and ZrO₂ on one electrode, beyond the usual shift between those films, 30% of the barriers differed by over 0.25 eV (14% of their mean), and the worst by 2.5 eV, which can reverse the change on switching. So such a difference may come from the face that was found, and not from the film or electrode."], "members": [{"member": "Mo(110)", "note": "Its cell has 83 Å², with an electrode strained by up to 4%. It has doubts on a distorted electrode.", "r²SCAN+rVV10": 0.28, "PBEsol": 0.2, "LDA": 0.22, "RPBE": 0.22, "TASK": 0.39}, {"member": "Ti-ended TiN(111)", "note": "Its cell has 28 Å², with an electrode strained by up to 6%. It has doubts on a distorted electrode.", "r²SCAN+rVV10": -0.64, "PBEsol": -0.58, "LDA": -0.56, "RPBE": -0.59, "TASK": -0.67}], "agreement": {"margin": 0.05, "all methods": {"on_each_member's_sign": {"agree": 2, "disagree": 0}, "on_each_pair's_order": {"agree": 1, "disagree": 0}}, "PBEsol against r²SCAN+rVV10": {"on_each_member's_sign": {"agree": 2, "disagree": 0}, "on_each_pair's_order": {"agree": 1, "disagree": 0}, "mean_difference": -0.01, "mean_absolute_difference_as_percent_of_the_mean_size": 15.2, "mean_absolute_difference_in_changes_between_members_as_percent_of_their_mean_size": 15.2}, "LDA against r²SCAN+rVV10": {"on_each_member's_sign": {"agree": 2, "disagree": 0}, "on_each_pair's_order": {"agree": 1, "disagree": 0}, "mean_difference": 0.01, "mean_absolute_difference_as_percent_of_the_mean_size": 15.2, "mean_absolute_difference_in_changes_between_members_as_percent_of_their_mean_size": 15.2}, "RPBE against r²SCAN+rVV10": {"on_each_member's_sign": {"agree": 2, "disagree": 0}, "on_each_pair's_order": {"agree": 1, "disagree": 0}, "mean_difference": -0.005, "mean_absolute_difference_as_percent_of_the_mean_size": 12.0, "mean_absolute_difference_in_changes_between_members_as_percent_of_their_mean_size": 12.0}, "TASK against r²SCAN+rVV10": {"on_each_member's_sign": {"agree": 2, "disagree": 0}, "on_each_pair's_order": {"agree": 1, "disagree": 0}, "mean_difference": 0.04, "mean_absolute_difference_as_percent_of_the_mean_size": 15.2, "mean_absolute_difference_in_changes_between_members_as_percent_of_their_mean_size": 15.2}}}, {"quantity": "the top electrode's effective screening length, in Å", "methods_and_checks": ["Each is a shorted, periodic stack at 0 K, relaxed in r²SCAN+rVV10 in VASP from one domain, with interfaces that the learned potential PET-MAD proposed. The other methods are single points on that structure. The electrodes are strained onto the film, by amounts and in cells that can differ between members. An alloy is one ordered arrangement. A stack with an electrode of pure Fe, Co or Ni has collinear spin, and any other has no spin, even if it's magnetic. A barrier is the distance from the Fermi level to the film's band edge, extrapolated to its outermost cations along the straight line of the electrostatic potential at its middle's atoms, whose slope is the field. In a polar (001) fluorite that line is fitted with a tail from each face, which falls to 31% a plane, so its field is the one that the middle would have without the faces' distortions. The effective screening length is ε₀ times the barrier's change on switching, over the displacement field's. A cubic electrode on a perovskite starts from one registry in both polarities, and otherwise each polarity has its own lowest interfaces. A change in their bonding can outweigh the imperfect screening, and reverse the sign. The barriers' changes on switching also miss our mark. Eight are a mean of 0.7 eV (130%) from measured ones, which is worse than guessing no change. SrRuO₃'s screening length on BaTiO₃ is 2.1 and 3.4 times two measured ones. An electrode twice as thick moved two stacks' changes by 0.05 eV (14 and 10%). Faces of nearly the same energy can have very different barriers, and the search can miss a lower one. Between HfO₂, Hf₀.₅Zr₀.₅O₂ and ZrO₂ on one electrode, beyond the usual shift between those films, 30% of the barriers differed by over 0.25 eV (14% of their mean), and the worst by 2.5 eV, which can reverse the change on switching. So such a difference may come from the face that was found, and not from the film or electrode."], "members": [{"member": "Mo(110)", "note": "Its cell has 83 Å², with an electrode strained by up to 4%. It has doubts on a distorted electrode.", "r²SCAN+rVV10": 0.012}, {"member": "Ti-ended TiN(111)", "note": "Its cell has 28 Å², with an electrode strained by up to 6%. It has doubts on a distorted electrode.", "r²SCAN+rVV10": -0.025}]}, {"quantity": "the built-in voltage, as the top's electron barrier less the bottom's at no displacement field, in V", "methods_and_checks": ["Each is a shorted, periodic stack at 0 K, relaxed in r²SCAN+rVV10 in VASP from one domain, with interfaces that the learned potential PET-MAD proposed. The other methods are single points on that structure. The electrodes are strained onto the film, by amounts and in cells that can differ between members. An alloy is one ordered arrangement. A stack with an electrode of pure Fe, Co or Ni has collinear spin, and any other has no spin, even if it's magnetic. A barrier is the distance from the Fermi level to the film's band edge, extrapolated to its outermost cations along the straight line of the electrostatic potential at its middle's atoms, whose slope is the field. In a polar (001) fluorite that line is fitted with a tail from each face, which falls to 31% a plane, so its field is the one that the middle would have without the faces' distortions. The four built-in voltages that we checked against measurements were a mean of 1.3 V (about 190%) off, and two had the wrong sign. Faces of nearly the same energy can have very different barriers, and the search can miss a lower one. Between HfO₂, Hf₀.₅Zr₀.₅O₂ and ZrO₂ on one electrode, beyond the usual shift between those films, 30% of the barriers differed by over 0.25 eV (14% of their mean), and the worst by 2.5 eV, which can reverse the change on switching. So such a difference may come from the face that was found, and not from the film or electrode."], "members": [{"member": "Mo(110)", "note": "Its cell has 83 Å², with an electrode strained by up to 4%. It has doubts on a distorted electrode.", "r²SCAN+rVV10": 0.56, "PBEsol": 0.51, "LDA": 0.51, "RPBE": 0.51, "TASK": 0.67}, {"member": "Ti-ended TiN(111)", "note": "Its cell has 28 Å², with an electrode strained by up to 6%. It has doubts on a distorted electrode.", "r²SCAN+rVV10": 0.76, "PBEsol": 0.71, "LDA": 0.71, "RPBE": 0.7, "TASK": 0.88}], "agreement": {"margin": 0.05, "all methods": {"on_each_member's_sign": {"agree": 2, "disagree": 0}, "on_each_pair's_order": {"agree": 1, "disagree": 0}}, "PBEsol against r²SCAN+rVV10": {"on_each_member's_sign": {"agree": 2, "disagree": 0}, "on_each_pair's_order": {"agree": 1, "disagree": 0}, "mean_difference": -0.05, "mean_absolute_difference_as_percent_of_the_mean_size": 7.6, "mean_absolute_difference_in_changes_between_members_as_percent_of_their_mean_size": 0.0}, "LDA against r²SCAN+rVV10": {"on_each_member's_sign": {"agree": 2, "disagree": 0}, "on_each_pair's_order": {"agree": 1, "disagree": 0}, "mean_difference": -0.05, "mean_absolute_difference_as_percent_of_the_mean_size": 7.6, "mean_absolute_difference_in_changes_between_members_as_percent_of_their_mean_size": 0.0}, "RPBE against r²SCAN+rVV10": {"on_each_member's_sign": {"agree": 2, "disagree": 0}, "on_each_pair's_order": {"agree": 1, "disagree": 0}, "mean_difference": -0.055, "mean_absolute_difference_as_percent_of_the_mean_size": 8.3, "mean_absolute_difference_in_changes_between_members_as_percent_of_their_mean_size": 5.0}, "TASK against r²SCAN+rVV10": {"on_each_member's_sign": {"agree": 2, "disagree": 0}, "on_each_pair's_order": {"agree": 1, "disagree": 0}, "mean_difference": 0.115, "mean_absolute_difference_as_percent_of_the_mean_size": 17.4, "mean_absolute_difference_in_changes_between_members_as_percent_of_their_mean_size": 5.0}}}, {"quantity": "the energy polarised upwards less downwards, in J/m²", "methods_and_checks": ["Each is a shorted, periodic stack at 0 K, relaxed in r²SCAN+rVV10 in VASP from one domain, with interfaces that the learned potential PET-MAD proposed. The other methods are single points on that structure. The electrodes are strained onto the film, by amounts and in cells that can differ between members. An alloy is one ordered arrangement. A stack with an electrode of pure Fe, Co or Ni has collinear spin, and any other has no spin, even if it's magnetic. These energies have no measured values to be checked against. Faces of nearly the same energy can have very different barriers, and the search can miss a lower one. Between HfO₂, Hf₀.₅Zr₀.₅O₂ and ZrO₂ on one electrode, beyond the usual shift between those films, 30% of the barriers differed by over 0.25 eV (14% of their mean), and the worst by 2.5 eV, which can reverse the change on switching. So such a difference may come from the face that was found, and not from the film or electrode."], "members": [{"member": "Mo(110)", "note": "Its cell has 83 Å², with an electrode strained by up to 4%. It has doubts on a distorted electrode.", "r²SCAN+rVV10": -1.47, "PBEsol": -1.46, "LDA": -1.46, "RPBE": -1.53}, {"member": "Ti-ended TiN(111)", "note": "Its cell has 28 Å², with an electrode strained by up to 6%. It has doubts on a distorted electrode.", "r²SCAN+rVV10": -1.94, "PBEsol": -1.88, "LDA": -1.88, "RPBE": -2.04}], "agreement": {"margin": 0.03, "all methods": {"on_each_member's_sign": {"agree": 2, "disagree": 0}, "on_each_pair's_order": {"agree": 1, "disagree": 0}}, "PBEsol against r²SCAN+rVV10": {"on_each_member's_sign": {"agree": 2, "disagree": 0}, "on_each_pair's_order": {"agree": 1, "disagree": 0}, "mean_difference": 0.035, "mean_absolute_difference_as_percent_of_the_mean_size": 2.1, "mean_absolute_difference_in_changes_between_members_as_percent_of_their_mean_size": 10.6}, "LDA against r²SCAN+rVV10": {"on_each_member's_sign": {"agree": 2, "disagree": 0}, "on_each_pair's_order": {"agree": 1, "disagree": 0}, "mean_difference": 0.035, "mean_absolute_difference_as_percent_of_the_mean_size": 2.1, "mean_absolute_difference_in_changes_between_members_as_percent_of_their_mean_size": 10.6}, "RPBE against r²SCAN+rVV10": {"on_each_member's_sign": {"agree": 2, "disagree": 0}, "on_each_pair's_order": {"agree": 1, "disagree": 0}, "mean_difference": -0.08, "mean_absolute_difference_as_percent_of_the_mean_size": 4.7, "mean_absolute_difference_in_changes_between_members_as_percent_of_their_mean_size": 8.5}}}]}